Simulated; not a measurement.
{"formula": "Rb5I4Br", "space_group": "Immm", "property": "Bader charges", "method": {"name": "r²SCAN+rVV10, with Bader's analysis of the density", "program": "our DFT code", "known_error": "In our tests on over 100 crystals, our DFT code's and VASP's mean charges of an element differed by 0.01 e in the median, and by about 0.3 e at most, in perchlorates, where our DFT code's match a calculation with all the electrons."}, "notes": ["A Bader charge is not an oxidation state: in a salt it's usually smaller, and in an alloy it also counts how the atoms share the space.", "Our own script averages the atoms' charges, and gives any maximum of the density on a bond between two like atoms of a non-metal or metalloid to those atoms.", "The values leave out spin–orbit coupling.", "The remaining notes are on the crystal's structure and ground state.", "The gap of a halide in r²SCAN+rVV10 is typically 25 to 35% too narrow, by our tests.", "With spin–orbit coupling a gap in r²SCAN+rVV10 is usually too narrow, so it needn't be nearer the real one than the gap without."], "structure": {"cell": {"a": 5.09, "b": 7.226, "c": 25.522}, "sites": [["Rb", "2a", 0, 0, 0], ["Rb", "4i", 0, 0, 0.2022], ["Rb", "4i", 0, 0, 0.4078], ["I", "4j", 0.5, 0, 0.1001], ["I", "4j", 0.5, 0, 0.3043], ["Br", "2d", 0.5, 0, 0.5]], "relaxed_in": "r²SCAN+rVV10", "starting_structure": "a calculated one from the Alexandria database"}, "values": {"mean_charges_e": {"Rb": 0.83, "I": -0.82, "Br": -0.85}, "mean_basin_volumes_Å3": {"Rb": 30.6, "I": 63.6, "Br": 52.0}}, "ground_state": {"method": "r²SCAN+rVV10", "program": "our DFT code", "energy_above_hull_meV_per_atom": 5, "magnetic_order": "none"}, "notes_on_the_results": {"notes": ["The basins leave out 2% of the cell, where the density is under 0.001 electrons per bohr³."]}, "run_times": {"this_property": ["Our DFT code, r²SCAN+rVV10 single point with Bader charges (10 atoms, 80 k-points): 40 s on 4 vCPUs (Intel Xeon)."]}}